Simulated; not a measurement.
{"formula": "MgFe2Cl8", "space_group": "C2/m", "property": "magnetic ordering temperature, exchange couplings and magnons", "method": {"name": "r²SCAN+U+rVV10 (U = 2.5 eV on Fe) fit to collinear orders' energies, with a classical Monte Carlo", "program": "The DFT code and UppASD 6.0.2", "known_error": "On oxides and fluorides with a U it was mostly too low, and came within a quarter of the measured ordering temperature for 7 of 9 in our first test but only 1 of 11 in a second, where it gave 0.1 to 2 times the measured one, and it was far too high for a ferromagnetic iodide."}, "notes": ["These values belong to the calculated collinear order, which may well not be the real one, and another order would have others.", "The couplings are from the energies of collinear orders, with the relaxed crystal held. 16 runs were made, in cells of up to 22 atoms. The k-meshes have 16 to 30 points.", "The model leaves out anisotropy, which can hold a collinear order against a small gain.", "The Curie–Weiss temperature is much rougher than an ordering temperature, and can have the wrong sign where couplings compete.", "A coupling's neighbours are the number of such pairs that an atom of its first site has, on average.", "With the same couplings, quantum spins S would have mean-field and Curie–Weiss temperatures (S + 1)/S times as large as these classical ones.", "With a U the couplings and magnons may still be too strong. Classical spins order too low, which can hide that in the temperature.", "The remaining notes are on the crystal's structure and ground state.", "In our tests on five chlorides and bromides, the gap in r²SCAN with a U was up to 1.5 eV too narrow.", "r²SCAN+U+rVV10 can choose the wrong magnetic order, or give one to a crystal that really has none."], "caution": "Some of these results are doubtful; see the notes after them.", "values": {"neel_temperature_K": null, "mean_field_temperature_K": null, "curie_weiss_temperature_K": -39, "model_keeps_the_order": false, "magnon_bandwidth_meV": null, "mean_spins_with_what_they_induce_μB": {"Fe": 5.0}, "chief_couplings": [{"pair": "Fe–Fe", "distance_Å": 4.45, "neighbours": 2, "spins": "opposed", "J_meV": -0.46}, {"pair": "Fe–Fe", "distance_Å": 4.62, "neighbours": 1, "spins": "parallel", "J_meV": -0.87}, {"pair": "Fe–Fe", "distance_Å": 6.01, "neighbours": 2, "spins": "parallel", "J_meV": 0.58}, {"pair": "Fe–Fe", "distance_Å": 6.06, "neighbours": 2, "spins": "opposed", "J_meV": -2.12}, {"pair": "Fe–Fe", "distance_Å": 6.57, "neighbours": 1, "spins": "parallel", "J_meV": -1.67}, {"pair": "Fe–Fe", "distance_Å": 7.35, "neighbours": 4, "spins": "opposed", "J_meV": -0.84}, {"pair": "Fe–Fe", "distance_Å": 7.42, "neighbours": 2, "spins": "parallel", "J_meV": -0.14}]}, "structure": {"cell": {"a": 12.688, "b": 7.418, "c": 6.013, "beta": 93.76}, "sites": [["Mg", "2a", 0, 0, 0], ["Fe", "4i", 0.1763, 0, 0.6234], ["Cl", "4i", 0.1679, 0, 0.2518], ["Cl", "4i", 0.3402, 0, 0.7367], ["Cl", "8j", 0.0851, 0.2282, 0.7635]], "relaxed_in": "r²SCAN+U+rVV10 (U = 2.5 eV on Fe)", "starting_structure": "a calculated one from the Alexandria database"}, "ground_state": {"method": "r²SCAN+U+rVV10", "program": "dft", "energy_above_hull_meV_per_atom": 62, "magnetic_order": "antiferromagnetic"}, "notes_on_the_results": {"notes": ["Some of its fitted couplings may be false, so none of these values can be relied on.", "They are fitted to E = −Σ J e·e over pairs of unit vectors, so a positive J favours parallel spins. There are 7 couplings, out to 7.4 Å, which take in those of longer bonds. The fit misses the energies by 0.01 meV per spin, where those energies span 8.5 meV per spin.", "All of one atom's couplings add up to: Fe +6.87 meV. In such a sum each counts as positive where it favours this order. In the model, parallel spins lie 8.5 meV per spin above this order, with the structure held.", "Cooled in UppASD, the model ends in a spiral or canted state, 0.13 meV per spin below this order. That gain is 3.6% of the cooled state's energy. In that state the Fe–Fe pairs at 6.57 Å that are parallel in this order have a mean cosine of +0.33, and the Fe–Fe pairs at 7.35 Å that are opposed in this order have a mean cosine of −0.71.", "In a classical Monte Carlo (UppASD) the cooled state orders at 16 K, against 27 K in mean field. Since that state isn't the collinear order that was calculated, neither of its temperatures is given as a value.", "The fit has strong couplings of opposite signs at about 6.0 Å. They may stand in for a longer bond that it lacks, in which case its ordering temperature and magnons may be far off.", "The remaining notes are on the crystal's structure and ground state.", "The crystal's relaxation moved far from the starting structure."]}, "run_times": {"this_property": ["r²SCAN+U+rVV10 single point, 14 runs (22 atoms, spin-polarised): from 5 s to 14 s (both of those: 18 k-points) on 16 vCPUs, summing to 2.1 min.", "r²SCAN+U+rVV10 single point, 2 runs (11 atoms, 30 k-points, spin-polarised): 13 to 25 s each on 4 vCPUs (Intel Xeon).", "UppASD, classical Heisenberg Monte Carlo temperature scan with the model's ground state (4 spins and 28 couplings per cell, supercells of some thousands of spins): 60 s on 16 vCPUs (AMD EPYC).", "Together these used 52 vCPU-minutes."]}}